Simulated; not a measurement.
{"formula": "Cu3Mo2O10", "space_group": "P2_1/c", "property": "dielectric response", "method": {"name": "r²SCAN finite displacements for the vibrations and the Born charges, by forces and Berry phases, and HSE06 perturbation theory for the electronic permittivity, at 0 K, in its magnetic order", "program": "dft", "known_error": "In our tests of this method on magnetic insulators in which HSE06 gave a value, most of them with a U, the electronic permittivity was typically 5% from the measured one (12 crystals, whose mean errors reached 10%), and the static one typically 7% (15, many measured at room temperature, whose mean errors reached 21%)."}, "notes": ["Perturbation theory here doesn't take r²SCAN with spin, so the electronic permittivity is HSE06's, on the same structure.", "The indices and the reflectance, at normal incidence, hold well below the gap and above the vibrations, and the polarisability is by Clausius and Mossotti's relation. A single permittivity is a mean over directions, and the single index and the reflectance follow from the mean electronic permittivity. The principal indices are listed lowest first, and the birefringence is their spread.", "Tensors have x along a and y in the plane of a and b, and a Born tensor is that of the atom at its site's listed position, with a row for each direction of the field. An element's sites are numbered in the structure's order.", "The listed frequencies are harmonic, at Γ and transverse, with each degenerate set given once. Stability away from Γ wasn't calculated.", "The remaining notes are on the crystal's structure and ground state.", "r²SCAN can choose the wrong magnetic order, or give one to a crystal that really has none."], "caution": "Some of these results are doubtful; see the notes after them.", "structure": {"cell": {"a": 5.393, "b": 13.6, "c": 7.559, "beta": 131.73}, "sites": [["Cu", "2a", 0, 0, 0], ["Cu", "4e", 0.3392, 0.0702, 0.5388], ["Mo", "4e", 0.4766, 0.6535, 0.4266], ["O", "4e", 0.0961, 0.6141, 0.1485], ["O", "4e", 0.1831, 0.1229, 0.056], ["O", "4e", 0.2476, 0.5181, 0.8154], ["O", "4e", 0.4696, 0.0928, 0.8413], ["O", "4e", 0.4779, 0.7213, 0.9566]], "relaxed_in": "r²SCAN", "starting_structure": "a calculated one from the Alexandria database"}, "values": {"static_permittivity": 17.6, "electronic_permittivity": 6.99, "ionic_permittivity": 10.6, "refractive_index": 2.64, "principal_refractive_indices": [2.357, 2.482, 3.043], "birefringence": 0.686, "reflectance_below_the_gap": 0.204, "electronic_polarisability_Å3_per_formula_unit": 32.9, "static_permittivity_tensor": [[27.5, 0, 4.7], [0, 11.4, 0], [4.7, 0, 13.9]], "electronic_permittivity_tensor": [[6.46, 0, 0.91], [0, 5.56, 0], [0.91, 0, 8.96]], "born_charges_e": [{"site": "Cu1", "mean": 2.6, "tensor": [[2.11, 1.17, 0.92], [0.41, 2.26, 0.28], [-1.18, -1.61, 3.44]]}, {"site": "Cu2", "mean": 1.97, "tensor": [[1.25, 1.2, 0.1], [0.74, 1.27, -0.18], [-0.1, 0.25, 3.39]]}, {"site": "Mo", "mean": 5.06, "tensor": [[5.67, 0.35, 0.66], [-0.46, 4.44, 0.15], [0.1, -0.18, 5.08]]}, {"site": "O1", "mean": -2.38, "tensor": [[-2.2, -0.85, -2.32], [-0.9, -1.22, -1.33], [-1.76, -1.2, -3.72]]}, {"site": "O2", "mean": -1.92, "tensor": [[-4.3, -1.85, -0.48], [-1.29, -1.05, -0.26], [-0.43, -0.3, -0.39]]}, {"site": "O3", "mean": -0.55, "tensor": [[0.9, 0.93, -0.42], [1.08, 0.27, -0.19], [1.23, -0.62, -2.81]]}, {"site": "O4", "mean": -1.9, "tensor": [[-1.74, 0.61, 1.95], [0.65, -1.19, -1.25], [1.54, -1.37, -2.75]]}, {"site": "O5", "mean": -1.6, "tensor": [[-0.64, 0.32, 0.05], [-0.09, -3.65, 0.29], [0, 0.22, -0.51]]}], "infrared_active_frequencies_cm-1": [40, 46, 54, 75, 82, 83, 109, 120, 127, 131, 155, 162, 166, 217, 226, 238, 246, 248, 252, 283, 284, 284, 306, 309, 321, 336, 341, 369, 370, 416, 417, 511, 512, 536, 537, 647, 647, 753, 755, 807, 810, 880, 886, 955, 955], "permittivity_that_each_adds": [0.19, 0.03, 4.93, 0.65, 0.1, 0.96, 0.13, 0.06, 0.23, 0.0, 0.13, 0.09, 0.34, 0.03, 0.04, 0.02, 0.15, 0.0, 0.01, 0.06, 0.15, 0.0, 0.02, 0.0, 0.0, 0.06, 0.03, 0.05, 0.03, 0.03, 0.01, 0.04, 0.0, 0.01, 0.16, 0.0, 0.37, 0.01, 0.66, 0.47, 0.0, 0.28, 0.02, 0.01, 0.03], "other_optical_frequencies_cm-1": [53, 66, 69, 76, 79, 116, 129, 130, 143, 150, 181, 188, 206, 214, 245, 247, 274, 280, 307, 312, 314, 321, 327, 342, 362, 365, 388, 389, 431, 437, 518, 518, 677, 677, 773, 773, 814, 817, 887, 930, 957, 976], "highest_polar_longitudinal_frequency_cm-1": 979}, "ground_state": {"method": "r²SCAN", "program": "dft", "energy_above_hull_meV_per_atom": 65, "magnetic_order": "ferromagnetic", "kind_of_order_is_decided_in_this_method": false}, "notes_on_the_results": {"notes": ["Those differ slightly, which adds to the error of any difference between the runs, and can by itself fail a check.", "For one entry of the Born tensor of the site O3, r²SCAN gives 1.08 e and HSE06 gives 3.57 e. So large a difference is rare in our runs, and either calculation's Born charges may be far off, as may any figure that rests on them.", "Of the 10.6 that the ions add to the mean permittivity, 4.93 comes from the vibration at 54 cm⁻¹ (kinetic energy 76% Cu and 15% O) and 0.96 from that at 83 cm⁻¹ (38% Cu, 36% O and 26% Mo). The lowest vibration that adds 0.1 or more is at 40 cm⁻¹ (41% Cu, 33% Mo and 26% O), and adds 0.19. The polar vibrations' mean frequency, weighted by what each adds and taken over inverse squares, is 70 cm⁻¹.", "The lowest optical vibration's kinetic energy is 41% Cu, 33% Mo and 26% O, and the highest one's 85% O and 15% Mo.", "Where the gap without exact exchange is narrow or closed, as it is here, HSE06's electronic permittivity can be far off.", "Whether it has a gap depends on its magnetic state, since it is a metal in at least one other that was tried.", "The structure's symmetry forbids piezoelectricity.", "A comparison in PBEsol, with a U of 7 eV on Cu and 4.38 eV on Mo, on the crystal relaxed again, gave no result. In PBEsol+U the crystal has no gap, so it screens a steady field completely. That relaxation, and any run in PBEsol with phonons or Berry phases, count in this record's times, but not in its values.", "The remaining notes are on the crystal's structure and ground state.", "The magnetic order is undecided, since the lowest states are too close to rank with confidence.", "The gap depends on the order: in r²SCAN and on the same k-points, another state, with opposed spins and no net moment, has a gap that is 0.15 eV wider.", "In r²SCAN, a gap as narrow as this crystal's is often half the real one, or less."]}, "run_times": {"this_property": ["r²SCAN finite-difference Γ-point phonons with their ground state (30 atoms, 100 k-points, spin-polarised): 25 min on 16 vCPUs (AMD EPYC).", "r²SCAN finite-difference Γ-point phonons with their ground state (30 atoms, 384 k-points, spin-polarised): 2.4 h on 32 vCPUs (Intel Xeon).", "r²SCAN single point with Berry-phase polarisation, 42 runs (30 atoms, 147 k-points, spin-polarised): 39 s to 4.9 min each on 16 vCPUs, summing to 89 min.", "r²SCAN single point with Berry-phase polarisation, 4 runs (30 atoms, 147 k-points, spin-polarised): 8.0 to 20 min each on 16 vCPUs, summing to 58 min.", "HSE06 single point (30 atoms, 18 k-points, spin-polarised): 64 s on 16 vCPUs (AMD EPYC).", "HSE06 DFPT permittivity and Born charges with their ground state (30 atoms, 18 k-points, further k-points of its own for the field's response, spin-polarised): 60 min on 32 vCPUs (Intel Xeon).", "PBEsol+U single point, 2 runs (30 atoms, 24 k-points, spin-polarised): 44 to 47 s each on 4 vCPUs (Intel Xeon).", "PBEsol+U single point (30 atoms, 240 k-points, spin-polarised): 32 s on 16 vCPUs (AMD EPYC).", "PBEsol+U search for the lowest filling of the orbitals (30 atoms, 8 k-points, spin-polarised, light settings): 5.7 min on 4 vCPUs (Intel Xeon).", "PBEsol+U relaxation (30 atoms, 100 k-points, spin-polarised, 7 steps): 54 s on 16 vCPUs (AMD EPYC).", "PBEsol+U single point with band energies, 4 runs (30 atoms, 240 k-points, spin-polarised): from 38 s (bands at 19 k-points) to 4.3 min (bands at 199 k-points) on 16 vCPUs, summing to 6.4 min.", "Together these used 158 vCPU-hours."]}}